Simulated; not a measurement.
{"formula": "Rb3Pa3HfSe8", "space_group": "R-3m", "property": "orbital make-up of the electronic states", "method": {"name": "r²SCAN+rVV10, with Löwdin's projections of the states", "program": "our DFT code", "known_error": "In our tests on 61 crystals, our DFT code and VASP agreed within 0.05 eV on a centre and 1 point on a share nine times in ten, but another choice of orbitals often changes a share by 10 to 60% of itself, and typically moves a centre by 0.1 eV, or by 0.3 for an early metal's d and 0.7 for a metal's p."}, "notes": ["Our DFT code projects the states on free atoms' orbitals, made orthogonal by Löwdin's method, and our own script averages over energy, so counts and shares are approximate.", "A shell's centre is the mean energy of the middle 80% of its filled states, over all its element's atoms, and its marks are the means around their 10% and 90% points. Its count includes its share of the bonds, so a formally empty shell has one too.", "Energies are from the valence-band top, and states are counted down to −12 eV, or −17 for Rb 4p, Pa 6d, Hf 5d and Se 4p. A shell may have gaps between its marks, so its centre is a mean and needn't be a level. Weight in a distant band can pull a mark far out, and the centre too.", "In reality the 5f states of Pa are much changed by spin–orbit coupling and by correlation, which are left out, so their figures are only a rough guide.", "The shares of the highest filled and the lowest empty state are means over any states that are degenerate with them. Those within 0.3 eV can differ, since a flatter band nearby can outweigh that state.", "The rest of the states lies in shells that aren't named, such as most elements' outer s, or in no orbital, as between the atoms. Most metals' empty p shells aren't projected on, so their neighbours' counts and shares take in part of that weight.", "The d shell of Pa is wide enough to take in part of the neighbours' states, so its weight in the filled states can be too high.", "These states are calculated without spin–orbit coupling, which would split Hf 5d, Rb 4p and Se 4p, and could mix or swap the make-up of the band edges.", "The remaining notes are on the crystal's structure and ground state.", "Few compounds of Pa have been made, so a missing competing phase is likelier than usual.", "A partly filled 5f shell has several states in r²SCAN, and a calculation can end in one that is up to 0.1 eV per atom above the lowest, with another gap and another ranking of the magnetic orders.", "r²SCAN puts the filled 5f levels of protactinium too high and the empty ones too low, so the real gap may be much wider than r²SCAN's.", "r²SCAN+rVV10 can choose the wrong magnetic order, or give one to a crystal that really has none."], "caution": "The crystal's structure or ground state is in some doubt; see the notes after the results.", "structure": {"cell": {"a": 8.13, "c": 24.719}, "sites": [["Rb", "9d", 0.5, 0, 0.5], ["Pa", "9e", 0.5, 0, 0], ["Hf", "3a", 0, 0, 0], ["Se", "6c", 0, 0, 0.2634], ["Se", "18h", 0.1564, 0.8436, 0.0647]], "relaxed_in": "r²SCAN+rVV10", "starting_structure": "a calculated one from the Alexandria database"}, "values": {"filled_shells": {"Rb 4p": {"electrons_per_atom": 6.0, "centre_eV": -12.49, "lower_mark_eV": -13.0, "upper_mark_eV": -12.3}, "Pa 6d": {"electrons_per_atom": 2.5, "centre_eV": null, "lower_mark_eV": null, "upper_mark_eV": -0.3}, "Pa 5f": {"electrons_per_atom": 1.8, "centre_eV": -0.9, "lower_mark_eV": -3.5, "upper_mark_eV": -0.1}, "Hf 5d": {"electrons_per_atom": 2.7, "centre_eV": null, "lower_mark_eV": null, "upper_mark_eV": -1.0}, "Se 4p": {"electrons_per_atom": 4.6, "centre_eV": -3.71, "lower_mark_eV": -5.0, "upper_mark_eV": -2.7}}, "shares_within_0.3_eV_of_the_valence_band_top_percent": {"Pa 5f": 67, "Pa 6d": 20, "Se 4p": 5, "Hf 5d": 5, "the rest": 4}, "shares_within_0.3_eV_of_the_conduction_band_bottom_percent": {"Pa 5f": 44, "Hf 5d": 25, "Pa 6d": 20, "Se 4p": 6, "the rest": 5}, "shares_of_the_highest_filled_state_percent": {"Pa 6d": 57, "Pa 5f": 22, "Se 4p": 11, "the rest": 9}, "shares_of_the_lowest_empty_state_percent": {"Pa 6d": 50, "Hf 5d": 30, "Se 4p": 10, "the rest": 9}}, "ground_state": {"method": "r²SCAN+rVV10", "program": "our DFT code", "energy_above_hull_meV_per_atom": 51, "magnetic_order": "antiferromagnetic", "kind_of_order_is_decided_in_this_method": false}, "notes_on_the_results": {"notes": ["Part of Pa 6d lies far down, among the s bands, which pull its lower mark down to −12.9 eV, and can pull its centre too, which comes out at −4.44 eV, so neither is given as a value.", "Part of Hf 5d lies far down, among the s bands, which pull its lower mark down to −10.3 eV, and can pull its centre too, which comes out at −4.18 eV, so neither is given as a value.", "The highest energy at which Rb 4p holds most of the states is −12.04 eV, and the next band begins 6.05 eV above that.", "The remaining notes are on the crystal's structure and ground state.", "The ground state's moments on protactinium are the spins alone, without the orbital moments that spin–orbit coupling brings. The real moments on protactinium, and their order, may be quite different, or they may vanish.", "The magnetic order is undecided, since the lowest states are too close to rank with confidence."]}, "run_times": {"this_property": ["Our DFT code, r²SCAN+rVV10 single point with density of states (30 atoms, 5×5×5 k-mesh, 8×8×8 k-mesh for the density of states, spin-polarised): 7.0 min on 16 vCPUs (Intel Xeon)."]}}